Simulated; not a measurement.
{"material": "amorphous Si₆₃P₂₅Y₁₂ oxide", "nominal_atomic_percent": {"O": 67.37, "P": 8.16, "Si": 20.55, "Y": 3.92}, "how_its_cells_were_made": "The learned potential PET-MAD-S 1.6 cooled 6 melts of about 99 atoms (starting temperature 3800 to 4400 K) at 84 to 97 K/ps, with its pressure corrected to DFT's, to 45% of their starting temperature, and then to 300 K in a few ps. VASP, in r²SCAN+rVV10 without spin, then relaxed each glass's atoms and volume at 0 K. Springs kept the hot anions from pairing. So fast a quench leaves more disorder than a real glass has, and the composition may really crystallise or unmix.", "cell": "Number 4 of 6. One cell's values scatter about the glass's.", "atoms_in_the_cell": {"O": 68, "P": 8, "Si": 21, "Y": 4}, "structure": {"method": "A learned potential's quench, last relaxed in r²SCAN+rVV10 by our DFT code.", "cubic_cell_side_angstrom": 11.328, "positions_angstrom": {"O": [[9.87, 0.66, 2.67], [2.43, 3.17, 9.18], [10.16, 3.37, 1.92], [1.04, 3.95, 0.91], [5.12, 1.2, 6.49], [0.46, 2.57, 7.59], [7.44, 4.15, 9.43], [0.64, 6.24, 10.62], [7.34, 8.06, 10.45], [9.21, 9.46, 5.37], [0.79, 1.99, 2.46], [9.77, 4.16, 8.16], [6.4, 10.4, 5.76], [0.74, 8.61, 4.06], [7.3, 1.2, 2.19], [9.25, 7.82, 3.1], [9.77, 8.19, 10.88], [8.82, 8.5, 8.48], [11.15, 10.74, 7.53], [0.61, 9.92, 1.87], [7.08, 7.24, 1.68], [7.03, 8.3, 4.25], [6.08, 7.95, 6.58], [8.61, 3.64, 5.14], [9.97, 1.93, 9.41], [5.09, 10.71, 11.1], [0.73, 9.84, 10.05], [3.38, 1.17, 0.21], [9.19, 5.74, 1.49], [8.88, 6.31, 9.5], [7.81, 5.63, 3.68], [5.05, 8.16, 0.4], [8.24, 1.06, 4.65], [3.95, 8.81, 9.51], [4.67, 10.14, 7.56], [7.68, 3.49, 1.05], [0.69, 11.16, 4.02], [4.69, 5.78, 6.33], [2.72, 1.46, 7.01], [3.5, 7.91, 7.26], [4.93, 11.11, 3.16], [4.81, 4.16, 9.45], [6.14, 6.21, 8.46], [2.92, 5.1, 10.97], [2.69, 9.96, 3.22], [5.79, 1.79, 0.11], [6.13, 5.82, 11.03], [10.7, 2.03, 4.72], [8.34, 1.3, 11.12], [2.07, 6.22, 5.79], [9.68, 4.19, 10.8], [10.01, 5.9, 5.16], [0.64, 4.33, 3.39], [7.13, 0.07, 8.0], [1.5, 0.72, 9.19], [2.73, 9.53, 0.35], [9.34, 1.81, 6.9], [8.12, 10.19, 3.03], [9.34, 10.86, 9.68], [3.37, 11.24, 5.24], [4.58, 1.07, 9.29], [10.77, 0.79, 0.07], [2.91, 5.6, 8.3], [7.46, 5.68, 6.25], [2.26, 9.88, 7.92], [4.47, 9.06, 4.67], [3.6, 2.46, 4.83], [1.44, 6.52, 1.68]], "P": [[3.6, 9.18, 8.07], [0.37, 3.5, 2.2], [1.11, 9.83, 3.3], [9.63, 0.78, 10.42], [3.72, 1.4, 5.82], [4.67, 0.89, 10.76], [3.98, 10.42, 4.02], [8.77, 7.84, 9.82]], "Si": [[3.23, 6.29, 6.86], [11.15, 1.11, 3.5], [1.84, 2.02, 8.25], [9.18, 2.18, 5.33], [7.24, 1.94, 0.78], [6.4, 7.31, 0.24], [5.88, 11.2, 7.1], [8.54, 5.27, 5.1], [8.32, 0.43, 3.15], [10.24, 2.62, 7.99], [8.97, 4.71, 9.45], [1.53, 5.52, 0.4], [9.12, 4.22, 0.97], [8.3, 6.63, 2.52], [8.52, 8.98, 4.04], [6.13, 6.35, 6.86], [4.18, 9.35, 11.09], [0.92, 10.56, 8.63], [3.24, 4.54, 9.48], [6.0, 8.91, 5.3], [6.12, 5.06, 9.59]], "Y": [[9.01, 10.38, 7.4], [0.58, 6.37, 4.28], [0.52, 8.17, 0.19], [1.51, 0.1, 0.21]]}}, "density": {"method": "The volume that VASP's r²SCAN+rVV10 gave after the learned potential's quench.", "known_error": "It was 4% from the measured density (root mean square) in 45 oxide glasses and dense films.", "g_per_cm3": 2.61}, "thermal_conductivity": {"method": "Calculated by the harmonic theory of Allen and Feldman, in r²SCAN+rVV10 without spin, by our plane-wave PAW DFT code. That relaxed the cell's atoms again at its volume, to 0.003 eV/Å, and found its force constants by perturbation theory, at 500 eV and Γ. They were interpolated to 4×4×4 wavevectors, with the long-ranged forces of the Born charges. A mode's diffusivity sums its couplings to the others by the heat flux, and we gave that sum's delta function a Gaussian's standard deviation of 1.5 meV, which is four spacings of the lower half of the modes. The modes have Bose–Einstein statistics, and the structure is frozen at every temperature. Anharmonicity, the long free paths of sound waves, any electrons' heat and a film's interfaces are left out.", "known_error": "It usually reads low, and it failed its check on films. For about 55 bulk oxide glasses at room temperature, it gave a median 0.8 of the measured value, and 0.65 to 1.1 for eight in ten. About a quarter of those were measured as diffusivities, which we multiplied by our own heat capacities. For 19 oxide and nitride films the median was 0.8 too, but that range was 0.5 to 1.6, and it predicted the changes between one laboratory's films no better than assuming none. In–Zn and In–Ga–Zn oxides read 0.45 to 0.75, and no oxide of Hf or Zr could be checked. Other temperatures are nearly unchecked, and the cold values can be much lower still, as Si₃N₄'s was at 100 K.", "at_300_k_w_per_m_k": 0.729, "along_x_y_and_z_at_300_k_w_per_m_k": [0.753, 0.774, 0.661], "by_temperature_w_per_m_k": {"100 K": 0.391, "150 K": 0.523, "200 K": 0.613, "250 K": 0.679, "300 K": 0.729, "400 K": 0.801, "500 K": 0.848, "600 K": 0.88}}, "dielectric_response": {"method": "Perturbation theory in r²SCAN+rVV10 by our DFT code, on a shifted 2×2×2 mesh, with the ions' part from the harmonic modes at Γ. One soft mode can dominate that part in a cell.", "known_error": "These weren't themselves checked against measurements. In 356 oxide cells both constants were a median 2% above those of a method in VASP, whose static constant erred by about 25% against measured oxides. That one was 1.6 to 1.8 times too high for five of nine films with much La or Zr, and only 0.4 to 0.6 of the four highest measured constants, those of Nb₂O₅, SrTa₂O₆, LaLuO₃ and a bismuth borate.", "electronic_dielectric_constant": 2.34, "static_dielectric_constant": 5.03, "mean_born_charges_e": {"O": -1.64, "P": 3.6, "Si": 3.27, "Y": 3.57}}, "run_times": ["r²SCAN+rVV10 relaxation, perturbation theory with a field and Allen–Feldman sums in our DFT code (101 atoms): 436 s on 16 vCPUs (AMD EPYC)."]}